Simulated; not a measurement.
{"material": "amorphous Si₅₄Ca₃₅La₁₁ oxide", "nominal_atomic_percent": {"Ca": 13.49, "La": 4.24, "O": 61.46, "Si": 20.81}, "how_its_cells_were_made": "The learned potential PET-MAD-S 1.6 cooled 6 melts of about 99 atoms (starting temperature 3200 to 4000 K) at 71 to 88 K/ps, with its pressure corrected to DFT's, to 45% of their starting temperature, and then to 300 K in a few ps. VASP, in r²SCAN+rVV10 without spin, then relaxed each glass's atoms and volume at 0 K. Springs kept the hot anions from pairing. So fast a quench leaves more disorder than a real glass has, and the composition may really crystallise or unmix.", "cells": 6, "density": {"method": "The volume that VASP's r²SCAN+rVV10 gave after the learned potential's quench.", "known_error": "It was 4% from the measured density (root mean square) in 45 oxide glasses and dense films.", "g_per_cm3": 3.24}, "thermal_conductivity": {"method": "Calculated by the harmonic theory of Allen and Feldman, in r²SCAN+rVV10 without spin, by our plane-wave PAW DFT code. That relaxed each cell's atoms again at its volume, to 0.003 eV/Å, and found its force constants by perturbation theory, at 500 eV and Γ. They were interpolated to 4×4×4 wavevectors, with the long-ranged forces of the Born charges. A mode's diffusivity sums its couplings to the others by the heat flux, and we gave that sum's delta function a Gaussian's standard deviation of 1.2 to 1.3 meV, which is four spacings of the lower half of the modes. The modes have Bose–Einstein statistics, and the structure is frozen at every temperature. Anharmonicity, the long free paths of sound waves, any electrons' heat and a film's interfaces are left out.", "known_error": "It usually reads low, and it failed its check on films. For about 55 bulk oxide glasses at room temperature, it gave a median 0.8 of the measured value, and 0.65 to 1.1 for eight in ten. About a quarter of those were measured as diffusivities, which we multiplied by our own heat capacities. For 19 oxide and nitride films the median was 0.8 too, but that range was 0.5 to 1.6, and it predicted the changes between one laboratory's films no better than assuming none. In–Zn and In–Ga–Zn oxides read 0.45 to 0.75, and no oxide of Hf or Zr could be checked. Other temperatures are nearly unchecked, and the cold values can be much lower still, as Si₃N₄'s was at 100 K.", "numerical_tests": "In tests on three to fourteen oxide cells each, other k-points, a higher cutoff or HSE06 moved the value at 300 K by under 2%. Twice the atoms moved Al₂O₃'s by 2%, and SiO₂'s by −1 ± 8%. VASP's force constants, with our own sum, agreed within 3% in two cells.", "at_300_k_w_per_m_k": 0.777, "its_standard_error_over_the_cells": 0.006, "by_cell_at_300_k_w_per_m_k": {"1": 0.768, "2": 0.785, "3": 0.787, "4": 0.76, "5": 0.796, "6": 0.763}, "thermal_diffusivity_at_300_k_mm2_per_s": 0.379, "by_temperature_w_per_m_k": {"100 K": 0.432, "150 K": 0.576, "200 K": 0.668, "250 K": 0.731, "300 K": 0.777, "400 K": 0.837, "500 K": 0.874, "600 K": 0.898}}, "minimum_thermal_conductivity": {"method": "Cahill and Pohl's formula, for comparison, with the speeds of sound from Voigt's averages of VASP's r²SCAN+rVV10 elastic constants. For those a learned potential proposed how the ions follow a strain.", "known_error": "For about 75 oxides and nitrides, the value at 300 K was a median 1.0 times the measured one, and 0.7 to 1.6 for eight in ten. Such cells' Young's moduli average about a fifth under the measured ones, so the speeds are probably a tenth low.", "longitudinal_and_transverse_speeds_km_per_s": [5.62, 3.01], "at_300_k_w_per_m_k": 0.99, "at_high_temperature_w_per_m_k": 1.1}, "thermodynamics": {"method": "Our harmonic sums over the same r²SCAN+rVV10 modes of our DFT code, at constant volume.", "known_error": "They weren't checked against measurements. They leave out anharmonicity, expansion, the glass transition and the configurational entropy.", "heat_capacity_j_per_g_k": {"100 K": 0.26, "150 K": 0.39, "200 K": 0.49, "250 K": 0.569, "300 K": 0.631, "400 K": 0.721, "500 K": 0.78, "600 K": 0.818}, "vibrational_entropy_at_300_k_j_per_k_and_mole_of_atoms": 17.5, "zero_point_energy_mev_per_atom": 85.3}, "vibrations": {"method": "Our sums over the same harmonic r²SCAN+rVV10 modes and Allen–Feldman diffusivities of our DFT code, with the cells pooled. A participation ratio is 1 where all atoms share a mode's energy equally.", "known_error": "They weren't checked against measurements. In four cells of various glasses, VASP's wavenumbers agreed within about 5 cm⁻¹ (root mean square). So small a cell describes the lowest band poorly, and overstates a localised mode's participation ratio.", "columns": ["per cent of the modes", "their mean diffusivity in mm²/s", "per cent of the conductivity at 300 K", "their mean participation ratio at Γ", "per cent of the infrared intensity at Γ, by the Born charges of every cell"], "by_wavenumber_per_cm": {"0 to 100": [7.3, 0.732, 20.7, 0.28, 0.9], "100 to 200": [17.2, 0.511, 32.7, 0.39, 4.8], "200 to 300": [16.2, 0.386, 21.8, 0.41, 9.3], "300 to 400": [12.3, 0.259, 9.9, 0.38, 6.8], "400 to 500": [12.0, 0.25, 8.0, 0.4, 11.5], "500 to 600": [7.4, 0.196, 3.4, 0.33, 4.7], "600 to 700": [3.4, 0.084, 0.5, 0.19, 2.3], "700 to 800": [3.7, 0.096, 0.5, 0.16, 4.0], "800 to 900": [3.4, 0.053, 0.2, 0.08, 11.2], "900 to 1000": [8.1, 0.152, 1.0, 0.18, 23.7], "1000 to 1100": [7.4, 0.215, 1.0, 0.18, 17.7], "1100 to 1200": [1.5, 0.203, 0.2, 0.07, 2.7], "1200 to 1300": [0.1, 0.1, 0.0, 0.02, 0.3]}}, "dielectric_response": {"method": "Perturbation theory in r²SCAN+rVV10 by our DFT code, on a shifted 2×2×2 mesh, with the ions' part from the harmonic modes at Γ. One soft mode can dominate that part in a cell, so these are medians over every cell.", "known_error": "These weren't themselves checked against measurements. In 356 oxide cells both constants were a median 2% above those of a method in VASP, whose static constant erred by about 25% against measured oxides. That one was 1.6 to 1.8 times too high for five of nine films with much La or Zr, and only 0.4 to 0.6 of the four highest measured constants, those of Nb₂O₅, SrTa₂O₆, LaLuO₃ and a bismuth borate.", "electronic_dielectric_constant": 2.79, "static_dielectric_constant": 9.5, "mean_born_charges_e": {"Ca": 2.39, "La": 3.84, "O": -1.84, "Si": 3.11}}, "run_times": ["r²SCAN+rVV10 relaxation, perturbation theory with a field and Allen–Feldman sums in our DFT code, 6 runs (96 to 101 atoms): 452 to 744 s each on 16 vCPUs (AMD EPYC)."]}